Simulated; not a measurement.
{"formula": "TiVCu", "space_group": "P4/nmm", "property": "magnetic ground state among collinear orders", "method": {"name": "r²SCAN", "program": "dft", "known_error": "On metals of V to Ni other than oxides and halides in our tests, it told rightly whether a magnet has a net moment or is an antiferromagnet in 82 of 96, made strong magnets' net moments 14% too large on average, and gave moments to 13 of 22 that have no magnetic order. Its competing phases and elements may have used one too. Put on one zero, their energies agreed within 0.13 meV per atom in nine of ten, but about one magnetic run in fifty ended in another state."}, "notes": ["The moments are spins alone, and a site's is that within a sphere whose radius is about 0.4 of its atom's shortest bond.", "Plain r²SCAN's moments in the antiferromagnetic metals that we tested were about right where the measured ones are large, but 1 to 2 μB too high where those are about 2 μB or less. Plain r²SCAN also gives moments, small or large, to many metals that have no magnetic order."], "caution": "Some of these results are doubtful; see the notes after them.", "structure": {"origin_choice": 2, "cell": {"a": 3.108, "c": 8.7}, "sites": [["Ti", "2c", 0.25, 0.25, 0.2382], ["V", "2c", 0.25, 0.25, 0.5802], ["Cu", "2c", 0.25, 0.25, 0.9269]], "relaxed_in": "r²SCAN", "starting_structure": "a calculated one from the Alexandria database"}, "values": {"magnetic_order": "antiferromagnetic", "kind_of_order_is_decided_in_this_method": true, "net_moment_μB_per_formula_unit": 0.0, "site_moments_μB": {"Ti": [0.2, -0.2], "V": [1.11, -1.11]}, "list_of_orders": [{"order": "the ground state's order (spins opposed in half of the V–V pairs at 2.55 Å)", "energy_meV_per_magnetic_atom": -8.4}, {"order": "no moments", "energy_meV_per_magnetic_atom": 0}]}, "ground_state": {"method": "r²SCAN", "program": "dft", "energy_above_hull_meV_per_atom": 0}, "notes_on_the_results": {"notes": ["By their coarse meshes of k-points, the list's energies can be several meV off.", "Spins are opposed in half of the V–V pairs at 2.60 Å and in all at 3.11 Å. The spins form alternating (111) layers, 2.1 Å apart.", "This is the lowest state found from 19 collinear starts. The list's distances and energies, per V, are from rougher runs with fewer k-points, on the structure relaxed from parallel spins. With the two compared states relaxed and with the full k-points, this state lies 16.5 meV per V below the state without moments.", "In its magnetic order, a distortion strains the crystal by up to 0.7%, which is averaged out in the structure that is given."]}}